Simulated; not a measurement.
{"series": "a molecule that takes the H off one passivated site (at H98, a dangling bond on Ge, backed by three Ge) in a stack of GeO₂ on Ge(001), by the molecule", "what_changes": "the molecule", "about": "These values are gathered from the members' own records, and the series may have further members that aren't given here. A pair of members is compared in the methods that have both. The methods disagree on it if two put it in opposite orders, each by more than any stated margin, and it's otherwise too close to tell if one is within that margin. Signs are counted likewise. A percentage is null where the mean size is within the margin. Agreement between methods doesn't show that they're right.", "quantities": [{"quantity": "the barrier from the start, in eV", "methods_and_checks": [{"for": ["HCl", "HF"], "about": "Plane-wave PAW DFT, with waves that fade out about a cutoff of 510 eV and end at 561, the one k-point (¼, ¼, ¼) and 0.01 eV of Gaussian smearing. A learned potential proposed each route, and r²SCAN and HSE06 each relaxed its ends and its elastic band, unless a member's note says otherwise. The other hybrids are single points on HSE06's path, and the other functionals on r²SCAN's. Each member has its own lowest route, so the partner atoms can differ, as well as what the series changes. A route has a start and an end. Each is this route's own local minimum, with the reactants or the products side by side, and their lowest form can lie well under it. A site alone was relaxed once from the clean stack's structure, with no search for lower forms. Against 10 measured activation energies of H₂'s reaction with dangling bonds and of the H's loss, with zero-point terms, HSE06 was 0.35 eV off on average (16% of their size). That missed our marks, but beat predicting no change between like cases. The others' mean misses were: HISS 0.36 eV (17%), r²SCAN 0.39 eV (18%). At the Si and Ge of a channel, its barriers counted from H₂ in the gas were on average 0.33 eV too low (21%), and its energies to free an H atom 0.48 eV too high (18%). Some of the measured barriers count from H₂ dissolved in the oxide, which could move that first error by 0.1 eV (6%) either way. Those are all in Si, SiGe, SiC or SiO₂, and no other material's, passivant's or step's energy was checked."}, {"for": ["H₂", "H₂O", "NH₃"], "about": "Plane-wave PAW DFT, with waves that fade out about a cutoff of 510 eV and end at 561, the one k-point (¼, ¼, ¼) and 0.01 eV of Gaussian smearing. A learned potential proposed each route, and r²SCAN and HSE06 each relaxed its ends and its elastic band, unless a member's note says otherwise. The other hybrids are single points on HSE06's path, and the other functionals on r²SCAN's. Each member has its own lowest route, so the partner atoms can differ, as well as what the series changes. A route has a start and an end. Each is this route's own local minimum, with the reactants or the products side by side, and their lowest form can lie well under it. Against 10 measured activation energies of H₂'s reaction with dangling bonds and of the H's loss, with zero-point terms, HSE06 was 0.35 eV off on average (16% of their size). That missed our marks, but beat predicting no change between like cases. The others' mean misses were: HISS 0.36 eV (17%), r²SCAN 0.39 eV (18%). At the Si and Ge of a channel, its barriers counted from H₂ in the gas were on average 0.33 eV too low (21%), and its energies to free an H atom 0.48 eV too high (18%). Some of the measured barriers count from H₂ dissolved in the oxide, which could move that first error by 0.1 eV (6%) either way. Those are all in Si, SiGe, SiC or SiO₂, and no other material's, passivant's or step's energy was checked."}], "members": [{"member": "HCl", "HSE06": 1.72, "HISS": 1.89, "r²SCAN": 1.67, "r²SCAN+rVV10": 1.67, "RPBE": 1.57}, {"member": "HF", "note": "In HSE06 an atom over 5 Å away moves by over 0.4 Å between the ends, so the energies may include a change in the stack itself.", "HSE06": 1.77, "r²SCAN": 1.7, "r²SCAN+rVV10": 1.71, "RPBE": 1.58}, {"member": "H₂", "HSE06": 2.91, "HISS": 3.14, "r²SCAN": 2.88, "r²SCAN+rVV10": 2.87, "RPBE": 2.72}, {"member": "H₂O", "note": "In r²SCAN another route's end, with the products placed otherwise, lies 0.64 eV under this one's, so the barrier from there is that much higher.", "HISS": 1.93, "r²SCAN": 1.76, "r²SCAN+rVV10": 1.75, "RPBE": 1.76}, {"member": "NH₃", "note": "In HSE06 and r²SCAN the program warned that an end may lie above its minimum, which would make the barrier from it too low."}]}, {"quantity": "the reverse barrier, in eV", "methods_and_checks": [{"for": ["HCl", "HF"], "about": "Plane-wave PAW DFT, with waves that fade out about a cutoff of 510 eV and end at 561, the one k-point (¼, ¼, ¼) and 0.01 eV of Gaussian smearing. A learned potential proposed each route, and r²SCAN and HSE06 each relaxed its ends and its elastic band, unless a member's note says otherwise. The other hybrids are single points on HSE06's path, and the other functionals on r²SCAN's. Each member has its own lowest route, so the partner atoms can differ, as well as what the series changes. A route has a start and an end. Each is this route's own local minimum, with the reactants or the products side by side, and their lowest form can lie well under it. A site alone was relaxed once from the clean stack's structure, with no search for lower forms. Against 10 measured activation energies of H₂'s reaction with dangling bonds and of the H's loss, with zero-point terms, HSE06 was 0.35 eV off on average (16% of their size). That missed our marks, but beat predicting no change between like cases. The others' mean misses were: HISS 0.36 eV (17%), r²SCAN 0.39 eV (18%). At the Si and Ge of a channel, its barriers counted from H₂ in the gas were on average 0.33 eV too low (21%), and its energies to free an H atom 0.48 eV too high (18%). Some of the measured barriers count from H₂ dissolved in the oxide, which could move that first error by 0.1 eV (6%) either way. Those are all in Si, SiGe, SiC or SiO₂, and no other material's, passivant's or step's energy was checked."}, {"for": ["H₂", "H₂O", "NH₃"], "about": "Plane-wave PAW DFT, with waves that fade out about a cutoff of 510 eV and end at 561, the one k-point (¼, ¼, ¼) and 0.01 eV of Gaussian smearing. A learned potential proposed each route, and r²SCAN and HSE06 each relaxed its ends and its elastic band, unless a member's note says otherwise. The other hybrids are single points on HSE06's path, and the other functionals on r²SCAN's. Each member has its own lowest route, so the partner atoms can differ, as well as what the series changes. A route has a start and an end. Each is this route's own local minimum, with the reactants or the products side by side, and their lowest form can lie well under it. Against 10 measured activation energies of H₂'s reaction with dangling bonds and of the H's loss, with zero-point terms, HSE06 was 0.35 eV off on average (16% of their size). That missed our marks, but beat predicting no change between like cases. The others' mean misses were: HISS 0.36 eV (17%), r²SCAN 0.39 eV (18%). At the Si and Ge of a channel, its barriers counted from H₂ in the gas were on average 0.33 eV too low (21%), and its energies to free an H atom 0.48 eV too high (18%). Some of the measured barriers count from H₂ dissolved in the oxide, which could move that first error by 0.1 eV (6%) either way. Those are all in Si, SiGe, SiC or SiO₂, and no other material's, passivant's or step's energy was checked."}], "members": [{"member": "HCl", "HSE06": 1.15, "HISS": 1.28, "r²SCAN": 1.07, "r²SCAN+rVV10": 1.06, "RPBE": 1.0}, {"member": "HF", "note": "In HSE06 an atom over 5 Å away moves by over 0.4 Å between the ends, so the energies may include a change in the stack itself.", "HSE06": 1.45, "HISS": 1.59, "r²SCAN": 1.42, "r²SCAN+rVV10": 1.4, "RPBE": 1.36}, {"member": "H₂", "HSE06": 2.96, "HISS": 3.18, "r²SCAN": 2.9, "r²SCAN+rVV10": 2.89, "RPBE": 2.86}, {"member": "H₂O", "note": "In r²SCAN another route's end, with the products placed otherwise, lies 0.64 eV under this one's, so the barrier from there is that much higher.", "HSE06": 0.76, "HISS": 0.86, "r²SCAN": 0.74, "r²SCAN+rVV10": 0.72, "RPBE": 0.74}, {"member": "NH₃", "note": "In HSE06 and r²SCAN the program warned that an end may lie above its minimum, which would make the barrier from it too low.", "HSE06": 1.66, "r²SCAN": 1.61, "r²SCAN+rVV10": 1.59, "RPBE": 1.65}]}, {"quantity": "the reaction energy, in eV", "methods_and_checks": [{"for": ["HCl", "HF"], "about": "Plane-wave PAW DFT, with waves that fade out about a cutoff of 510 eV and end at 561, the one k-point (¼, ¼, ¼) and 0.01 eV of Gaussian smearing. A learned potential proposed each route, and r²SCAN and HSE06 each relaxed its ends and its elastic band, unless a member's note says otherwise. The other hybrids are single points on HSE06's path, and the other functionals on r²SCAN's. Each member has its own lowest route, so the partner atoms can differ, as well as what the series changes. A route has a start and an end. Each is this route's own local minimum, with the reactants or the products side by side, and their lowest form can lie well under it. A site alone was relaxed once from the clean stack's structure, with no search for lower forms. Against 10 measured activation energies of H₂'s reaction with dangling bonds and of the H's loss, with zero-point terms, HSE06 was 0.35 eV off on average (16% of their size). That missed our marks, but beat predicting no change between like cases. The others' mean misses were: HISS 0.36 eV (17%), r²SCAN 0.39 eV (18%). At the Si and Ge of a channel, its barriers counted from H₂ in the gas were on average 0.33 eV too low (21%), and its energies to free an H atom 0.48 eV too high (18%). Some of the measured barriers count from H₂ dissolved in the oxide, which could move that first error by 0.1 eV (6%) either way. Those are all in Si, SiGe, SiC or SiO₂, and no other material's, passivant's or step's energy was checked."}, {"for": ["H₂", "H₂O", "NH₃"], "about": "Plane-wave PAW DFT, with waves that fade out about a cutoff of 510 eV and end at 561, the one k-point (¼, ¼, ¼) and 0.01 eV of Gaussian smearing. A learned potential proposed each route, and r²SCAN and HSE06 each relaxed its ends and its elastic band, unless a member's note says otherwise. The other hybrids are single points on HSE06's path, and the other functionals on r²SCAN's. Each member has its own lowest route, so the partner atoms can differ, as well as what the series changes. A route has a start and an end. Each is this route's own local minimum, with the reactants or the products side by side, and their lowest form can lie well under it. Against 10 measured activation energies of H₂'s reaction with dangling bonds and of the H's loss, with zero-point terms, HSE06 was 0.35 eV off on average (16% of their size). That missed our marks, but beat predicting no change between like cases. The others' mean misses were: HISS 0.36 eV (17%), r²SCAN 0.39 eV (18%). At the Si and Ge of a channel, its barriers counted from H₂ in the gas were on average 0.33 eV too low (21%), and its energies to free an H atom 0.48 eV too high (18%). Some of the measured barriers count from H₂ dissolved in the oxide, which could move that first error by 0.1 eV (6%) either way. Those are all in Si, SiGe, SiC or SiO₂, and no other material's, passivant's or step's energy was checked."}], "members": [{"member": "HCl", "HSE06": 0.57, "HISS": 0.61, "r²SCAN": 0.6, "r²SCAN+rVV10": 0.61, "RPBE": 0.57}, {"member": "HF", "note": "In HSE06 an atom over 5 Å away moves by over 0.4 Å between the ends, so the energies may include a change in the stack itself.", "HSE06": 0.32, "HISS": 0.29, "r²SCAN": 0.28, "r²SCAN+rVV10": 0.3, "RPBE": 0.22}, {"member": "H₂", "HSE06": -0.06, "HISS": -0.04, "r²SCAN": -0.03, "r²SCAN+rVV10": -0.02, "RPBE": -0.13}, {"member": "H₂O", "note": "In r²SCAN another route's end, with the products placed otherwise, lies 0.64 eV under this one's, so the barrier from there is that much higher.", "HSE06": 1.02, "HISS": 1.07, "r²SCAN": 1.02, "r²SCAN+rVV10": 1.03, "RPBE": 1.02}, {"member": "NH₃", "note": "In HSE06 and r²SCAN the program warned that an end may lie above its minimum, which would make the barrier from it too low.", "HSE06": 0.21, "HISS": 0.2, "r²SCAN": 0.22, "r²SCAN+rVV10": 0.24, "RPBE": 0.13}], "agreement": {"margin": 0.05, "all methods": {"on_each_member's_sign": {"agree": 4, "disagree": 0, "too_close_to_tell": 1}, "on_each_pair's_order": {"agree": 10, "disagree": 0}}, "HISS against HSE06": {"on_each_member's_sign": {"agree": 4, "disagree": 0, "too_close_to_tell": 1}, "on_each_pair's_order": {"agree": 10, "disagree": 0}, "mean_difference": 0.014, "mean_absolute_difference_as_percent_of_the_mean_size": 6.9, "mean_absolute_difference_in_changes_between_members_as_percent_of_their_mean_size": 8.3}, "r²SCAN against HSE06": {"on_each_member's_sign": {"agree": 4, "disagree": 0, "too_close_to_tell": 1}, "on_each_pair's_order": {"agree": 10, "disagree": 0}, "mean_difference": 0.006, "mean_absolute_difference_as_percent_of_the_mean_size": 5.0, "mean_absolute_difference_in_changes_between_members_as_percent_of_their_mean_size": 6.7}, "r²SCAN+rVV10 against HSE06": {"on_each_member's_sign": {"agree": 4, "disagree": 0, "too_close_to_tell": 1}, "on_each_pair's_order": {"agree": 10, "disagree": 0}, "mean_difference": 0.02, "mean_absolute_difference_as_percent_of_the_mean_size": 6.4, "mean_absolute_difference_in_changes_between_members_as_percent_of_their_mean_size": 6.0}, "RPBE against HSE06": {"on_each_member's_sign": {"agree": 5, "disagree": 0}, "on_each_pair's_order": {"agree": 10, "disagree": 0}, "mean_difference": -0.05, "mean_absolute_difference_as_percent_of_the_mean_size": 11.5, "mean_absolute_difference_in_changes_between_members_as_percent_of_their_mean_size": 11.1}}}, {"quantity": "the top's height over the separated reactants, with the site neutral, any molecule in the gas and any carrier at the band edge of Ge, in eV", "methods_and_checks": [{"for": ["HCl", "HF"], "about": "Plane-wave PAW DFT, with waves that fade out about a cutoff of 510 eV and end at 561, the one k-point (¼, ¼, ¼) and 0.01 eV of Gaussian smearing. A learned potential proposed each route, and r²SCAN and HSE06 each relaxed its ends and its elastic band, unless a member's note says otherwise. The other hybrids are single points on HSE06's path, and the other functionals on r²SCAN's. Each member has its own lowest route, so the partner atoms can differ, as well as what the series changes. A route has a start and an end. Each is this route's own local minimum, with the reactants or the products side by side, and their lowest form can lie well under it. A site alone was relaxed once from the clean stack's structure, with no search for lower forms. Against 10 measured activation energies of H₂'s reaction with dangling bonds and of the H's loss, with zero-point terms, HSE06 was 0.35 eV off on average (16% of their size). That missed our marks, but beat predicting no change between like cases. The others' mean misses were: HISS 0.36 eV (17%), r²SCAN 0.39 eV (18%). At the Si and Ge of a channel, its barriers counted from H₂ in the gas were on average 0.33 eV too low (21%), and its energies to free an H atom 0.48 eV too high (18%). Some of the measured barriers count from H₂ dissolved in the oxide, which could move that first error by 0.1 eV (6%) either way. Those are all in Si, SiGe, SiC or SiO₂, and no other material's, passivant's or step's energy was checked."}, {"for": ["H₂", "H₂O", "NH₃"], "about": "Plane-wave PAW DFT, with waves that fade out about a cutoff of 510 eV and end at 561, the one k-point (¼, ¼, ¼) and 0.01 eV of Gaussian smearing. A learned potential proposed each route, and r²SCAN and HSE06 each relaxed its ends and its elastic band, unless a member's note says otherwise. The other hybrids are single points on HSE06's path, and the other functionals on r²SCAN's. Each member has its own lowest route, so the partner atoms can differ, as well as what the series changes. A route has a start and an end. Each is this route's own local minimum, with the reactants or the products side by side, and their lowest form can lie well under it. Against 10 measured activation energies of H₂'s reaction with dangling bonds and of the H's loss, with zero-point terms, HSE06 was 0.35 eV off on average (16% of their size). That missed our marks, but beat predicting no change between like cases. The others' mean misses were: HISS 0.36 eV (17%), r²SCAN 0.39 eV (18%). At the Si and Ge of a channel, its barriers counted from H₂ in the gas were on average 0.33 eV too low (21%), and its energies to free an H atom 0.48 eV too high (18%). Some of the measured barriers count from H₂ dissolved in the oxide, which could move that first error by 0.1 eV (6%) either way. Those are all in Si, SiGe, SiC or SiO₂, and no other material's, passivant's or step's energy was checked."}], "members": [{"member": "HCl", "HSE06": 2.22, "HISS": 2.29, "r²SCAN+rVV10": 1.57, "RPBE": 2.63}, {"member": "HF", "note": "In HSE06 an atom over 5 Å away moves by over 0.4 Å between the ends, so the energies may include a change in the stack itself.", "r²SCAN": 1.46, "r²SCAN+rVV10": 1.28, "RPBE": 1.89}, {"member": "H₂", "HSE06": 3.14, "HISS": 3.32, "r²SCAN": 3.02, "r²SCAN+rVV10": 2.9, "RPBE": 3.23}, {"member": "H₂O", "note": "In r²SCAN another route's end, with the products placed otherwise, lies 0.64 eV under this one's, so the barrier from there is that much higher.", "HSE06": 1.85, "HISS": 1.94, "r²SCAN": 1.59, "r²SCAN+rVV10": 1.37, "RPBE": 2.21}, {"member": "NH₃", "note": "In HSE06 and r²SCAN the program warned that an end may lie above its minimum, which would make the barrier from it too low."}]}, {"quantity": "the reaction energy between the separated reactants and products, in eV", "methods_and_checks": ["Plane-wave PAW DFT, with waves that fade out about a cutoff of 510 eV and end at 561, the one k-point (¼, ¼, ¼) and 0.01 eV of Gaussian smearing. A learned potential proposed each route, and r²SCAN and HSE06 each relaxed its ends and its elastic band, unless a member's note says otherwise. The other hybrids are single points on HSE06's path, and the other functionals on r²SCAN's. Each member has its own lowest route, so the partner atoms can differ, as well as what the series changes. A route has a start and an end. Each is this route's own local minimum, with the reactants or the products side by side, and their lowest form can lie well under it. A site alone was relaxed once from the clean stack's structure, with no search for lower forms. Against 10 measured activation energies of H₂'s reaction with dangling bonds and of the H's loss, with zero-point terms, HSE06 was 0.35 eV off on average (16% of their size). That missed our marks, but beat predicting no change between like cases. The others' mean misses were: HISS 0.36 eV (17%), r²SCAN 0.39 eV (18%). At the Si and Ge of a channel, its barriers counted from H₂ in the gas were on average 0.33 eV too low (21%), and its energies to free an H atom 0.48 eV too high (18%). Some of the measured barriers count from H₂ dissolved in the oxide, which could move that first error by 0.1 eV (6%) either way. Those are all in Si, SiGe, SiC or SiO₂, and no other material's, passivant's or step's energy was checked."], "members": [{"member": "HCl", "HSE06": 0.31, "HISS": 0.28, "r²SCAN": 0.08, "r²SCAN+rVV10": -0.14, "RPBE": 0.57}, {"member": "HF", "note": "In HSE06 an atom over 5 Å away moves by over 0.4 Å between the ends, so the energies may include a change in the stack itself.", "HSE06": 0.16, "HISS": 0.15, "r²SCAN": -0.05, "r²SCAN+rVV10": -0.1, "RPBE": 0.18}], "agreement": {"margin": 0.05, "all methods": {"on_each_member's_sign": {"agree": 0, "disagree": 2}, "on_each_pair's_order": {"agree": 0, "disagree": 0, "too_close_to_tell": 1}}, "HISS against HSE06": {"on_each_member's_sign": {"agree": 2, "disagree": 0}, "on_each_pair's_order": {"agree": 1, "disagree": 0}, "mean_difference": -0.02, "mean_absolute_difference_as_percent_of_the_mean_size": 8.5, "mean_absolute_difference_in_changes_between_members_as_percent_of_their_mean_size": 13.3}, "r²SCAN against HSE06": {"on_each_member's_sign": {"agree": 1, "disagree": 0, "too_close_to_tell": 1}, "on_each_pair's_order": {"agree": 1, "disagree": 0}, "mean_difference": -0.22, "mean_absolute_difference_as_percent_of_the_mean_size": 93.6, "mean_absolute_difference_in_changes_between_members_as_percent_of_their_mean_size": 13.3}, "r²SCAN+rVV10 against HSE06": {"on_each_member's_sign": {"agree": 0, "disagree": 2}, "on_each_pair's_order": {"agree": 0, "disagree": 0, "too_close_to_tell": 1}, "mean_difference": -0.355, "mean_absolute_difference_as_percent_of_the_mean_size": 151.1, "mean_absolute_difference_in_changes_between_members_as_percent_of_their_mean_size": 126.7}, "RPBE against HSE06": {"on_each_member's_sign": {"agree": 2, "disagree": 0}, "on_each_pair's_order": {"agree": 1, "disagree": 0}, "mean_difference": 0.14, "mean_absolute_difference_as_percent_of_the_mean_size": 59.6, "mean_absolute_difference_in_changes_between_members_as_percent_of_their_mean_size": 160.0}}}]}